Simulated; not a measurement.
{"series": "Wet etching by HF, with 3 further water molecules: Zn(OH)(H₂O)₂ bound to a chalcogen", "what_changes": "the group that leaves", "about": "These values are gathered from the members' own records, and the series may have further members that aren't given here. A pair of members is compared in the methods that have both. The methods disagree on it if two put it in opposite orders, each by more than any stated margin, and it's otherwise too close to tell if one is within that margin. Signs are counted likewise. A percentage is null where the mean size is within the margin. Agreement between methods doesn't show that they're right.", "quantities": [{"quantity": "the free-energy barrier at 25 °C, in kJ/mol, as the largest rise from the separate reactants, their complex or an intermediate", "methods_and_checks": ["Each cluster is a free molecule, whose name gives the bond that breaks after a dash, or as atoms 1 and 2 of its SMILES, and one step's rate isn't a film's etch rate. The functionals' values are def2-TZVPD single points by PySCF 2.15.1, in SMD water unless another continuum is named, on B3LYP-D4's structures, which a learned potential proposed, and with B3LYP-D4's vibrations. Any CCSD(T) is Psi4 1.11's DLPNO, with MP2's correction to the basis limit and ωB97M-V's solvation. The separate reactants are the cluster alone, and the etchant with its waters, each at 1 mol/L but for water, which is pure. Every method's barrier is along the path whose top is the lowest found by ωB97M-V, though it may start from a minimum beside that path, and every method's highest free energy is on that same path, which needn't be the lowest by the other methods. These calculations missed their check against measurements. ωB97M-V's barriers are 13 kJ/mol (17%) off on average for molecules in water, and order 49 of 53 clearly different pairs rightly, but its differences are about as far off as the measured ones are large. Against films' etch rates it's 27 kJ/mol (30%) off for Si, Ge and their compounds, and 44 (54%) too low for metals' oxides. It orders only 24 of 35 clear pairs of films rightly, and wrongly makes nitride faster than silica in dilute HF, and Ge slower than Si in H₂O₂.", "A metal starts with at most four neighbours here, fewer than it has in many solids, and so may react far more easily than its film. Its levels include its uptake of water, which is taken to be fast, so they aren't like for like with a nonmetal's. It can take up only the case's own few waters, which it shares with any second metal, so it may still have too few."], "members": [{"member": "Zn(OH)(H₂O)₂–SH", "note": "Binding first.", "ωB97M-V": 66.3, "PBE0-D3(BJ)": 72.8, "r²SCAN-D4": 65.1, "LC-ωPBE-D3(BJ)": 74.4, "ωB97M-V in C-PCM": 65.5}, {"member": "Zn(OH)(H₂O)₂–SeH", "note": "Binding first.", "ωB97M-V": 58.9, "PBE0-D3(BJ)": 59.1, "r²SCAN-D4": 59.8, "LC-ωPBE-D3(BJ)": 60.6, "ωB97M-V in C-PCM": 63.6}, {"member": "Zn(OH)(H₂O)₂–TeH", "note": "Binding first. Its record lists a doubt.", "ωB97M-V": 43.9, "PBE0-D3(BJ)": 55.3, "r²SCAN-D4": 50.6, "LC-ωPBE-D3(BJ)": 52.0, "ωB97M-V in C-PCM": 49.7}], "agreement": {"margin": 4.0, "all methods": {"on_each_member's_sign": {"agree": 3, "disagree": 0}, "on_each_pair's_order": {"agree": 1, "disagree": 0, "too_close_to_tell": 2}}, "PBE0-D3(BJ) against ωB97M-V": {"on_each_member's_sign": {"agree": 3, "disagree": 0}, "on_each_pair's_order": {"agree": 2, "disagree": 0, "too_close_to_tell": 1}, "mean_difference": 6.03, "mean_absolute_difference_as_percent_of_the_mean_size": 10.7, "mean_absolute_difference_in_changes_between_members_as_percent_of_their_mean_size": 50.0}, "r²SCAN-D4 against ωB97M-V": {"on_each_member's_sign": {"agree": 3, "disagree": 0}, "on_each_pair's_order": {"agree": 3, "disagree": 0}, "mean_difference": 2.13, "mean_absolute_difference_as_percent_of_the_mean_size": 5.2, "mean_absolute_difference_in_changes_between_members_as_percent_of_their_mean_size": 35.3}, "LC-ωPBE-D3(BJ) against ωB97M-V": {"on_each_member's_sign": {"agree": 3, "disagree": 0}, "on_each_pair's_order": {"agree": 3, "disagree": 0}, "mean_difference": 5.97, "mean_absolute_difference_as_percent_of_the_mean_size": 10.6, "mean_absolute_difference_in_changes_between_members_as_percent_of_their_mean_size": 28.6}, "ωB97M-V in C-PCM against ωB97M-V": {"on_each_member's_sign": {"agree": 3, "disagree": 0}, "on_each_pair's_order": {"agree": 2, "disagree": 0, "too_close_to_tell": 1}, "mean_difference": 3.23, "mean_absolute_difference_as_percent_of_the_mean_size": 6.7, "mean_absolute_difference_in_changes_between_members_as_percent_of_their_mean_size": 29.5}}}, {"quantity": "the path's highest free energy above the separate reactants at 25 °C, in kJ/mol", "methods_and_checks": ["Each cluster is a free molecule, whose name gives the bond that breaks after a dash, or as atoms 1 and 2 of its SMILES, and one step's rate isn't a film's etch rate. The functionals' values are def2-TZVPD single points by PySCF 2.15.1, in SMD water unless another continuum is named, on B3LYP-D4's structures, which a learned potential proposed, and with B3LYP-D4's vibrations. Any CCSD(T) is Psi4 1.11's DLPNO, with MP2's correction to the basis limit and ωB97M-V's solvation. The separate reactants are the cluster alone, and the etchant with its waters, each at 1 mol/L but for water, which is pure. Every method's barrier is along the path whose top is the lowest found by ωB97M-V, though it may start from a minimum beside that path, and every method's highest free energy is on that same path, which needn't be the lowest by the other methods. These calculations missed their check against measurements. ωB97M-V's barriers are 13 kJ/mol (17%) off on average for molecules in water, and order 49 of 53 clearly different pairs rightly, but its differences are about as far off as the measured ones are large. Against films' etch rates it's 27 kJ/mol (30%) off for Si, Ge and their compounds, and 44 (54%) too low for metals' oxides. It orders only 24 of 35 clear pairs of films rightly, and wrongly makes nitride faster than silica in dilute HF, and Ge slower than Si in H₂O₂.", "A metal starts with at most four neighbours here, fewer than it has in many solids, and so may react far more easily than its film. Its levels include its uptake of water, which is taken to be fast, so they aren't like for like with a nonmetal's. It can take up only the case's own few waters, which it shares with any second metal, so it may still have too few."], "members": [{"member": "Zn(OH)(H₂O)₂–SH", "ωB97M-V": 25.7, "PBE0-D3(BJ)": 29.4, "r²SCAN-D4": 19.6, "LC-ωPBE-D3(BJ)": 37.1, "ωB97M-V in C-PCM": 16.2}, {"member": "Zn(OH)(H₂O)₂–SeH", "ωB97M-V": 18.2, "PBE0-D3(BJ)": 15.8, "r²SCAN-D4": 14.1, "LC-ωPBE-D3(BJ)": 23.4, "ωB97M-V in C-PCM": 14.2}, {"member": "Zn(OH)(H₂O)₂–TeH", "ωB97M-V": 6.9, "PBE0-D3(BJ)": 14.2, "r²SCAN-D4": 7.2, "LC-ωPBE-D3(BJ)": 17.1, "ωB97M-V in C-PCM": 4.6}], "agreement": {"margin": 4.0, "all methods": {"on_each_member's_sign": {"agree": 3, "disagree": 0}, "on_each_pair's_order": {"agree": 1, "disagree": 0, "too_close_to_tell": 2}}, "PBE0-D3(BJ) against ωB97M-V": {"on_each_member's_sign": {"agree": 3, "disagree": 0}, "on_each_pair's_order": {"agree": 2, "disagree": 0, "too_close_to_tell": 1}, "mean_difference": 2.87, "mean_absolute_difference_as_percent_of_the_mean_size": 26.4, "mean_absolute_difference_in_changes_between_members_as_percent_of_their_mean_size": 51.6}, "r²SCAN-D4 against ωB97M-V": {"on_each_member's_sign": {"agree": 3, "disagree": 0}, "on_each_pair's_order": {"agree": 3, "disagree": 0}, "mean_difference": -3.3, "mean_absolute_difference_as_percent_of_the_mean_size": 20.7, "mean_absolute_difference_in_changes_between_members_as_percent_of_their_mean_size": 34.0}, "LC-ωPBE-D3(BJ) against ωB97M-V": {"on_each_member's_sign": {"agree": 3, "disagree": 0}, "on_each_pair's_order": {"agree": 3, "disagree": 0}, "mean_difference": 8.93, "mean_absolute_difference_as_percent_of_the_mean_size": 52.8, "mean_absolute_difference_in_changes_between_members_as_percent_of_their_mean_size": 33.0}, "ωB97M-V in C-PCM against ωB97M-V": {"on_each_member's_sign": {"agree": 3, "disagree": 0}, "on_each_pair's_order": {"agree": 2, "disagree": 0, "too_close_to_tell": 1}, "mean_difference": -5.27, "mean_absolute_difference_as_percent_of_the_mean_size": 31.1, "mean_absolute_difference_in_changes_between_members_as_percent_of_their_mean_size": 38.3}}}, {"quantity": "the free energy of the whole reaction with the neutral reagent, between separate molecules with no explicit water at 25 °C, in kJ/mol", "methods_and_checks": ["Each cluster is a free molecule, whose name gives the bond that breaks after a dash, or as atoms 1 and 2 of its SMILES, and one step's rate isn't a film's etch rate. The functionals' values are def2-TZVPD single points by PySCF 2.15.1, in SMD water unless another continuum is named, on B3LYP-D4's structures, which a learned potential proposed, and with B3LYP-D4's vibrations. Any CCSD(T) is Psi4 1.11's DLPNO, with MP2's correction to the basis limit and ωB97M-V's solvation. The separate reactants are the cluster alone, and the etchant with its waters, each at 1 mol/L but for water, which is pure.", "Against eight measured equilibria, ωB97M-V's net reactions are 28 kJ/mol (109%) too favourable for the four in which HF replaces a borate's OH, and 6 (47%) off on average for the rest.", "Against the NBS tables (Wagman et al., J. Phys. Chem. Ref. Data 11, Suppl. 2, 1982), ωB97M-V in SMD hydrates a lone HF 14 kJ/mol (43%) too weakly, and a water 4 kJ/mol (16%) too strongly, which by itself makes the side with HF too high."], "members": [{"member": "Zn(OH)(H₂O)₂–SH", "ωB97M-V": -4.1, "PBE0-D3(BJ)": 2.8, "r²SCAN-D4": -3.8, "LC-ωPBE-D3(BJ)": -5.2, "CCSD(T)": -2.3, "ωB97M-V in C-PCM": -2.1}, {"member": "Zn(OH)(H₂O)₂–SeH", "ωB97M-V": 9.9, "PBE0-D3(BJ)": 18.1, "r²SCAN-D4": 9.6, "LC-ωPBE-D3(BJ)": 10.2, "CCSD(T)": 12.4, "ωB97M-V in C-PCM": 14.7}, {"member": "Zn(OH)(H₂O)₂–TeH", "ωB97M-V": 16.9, "PBE0-D3(BJ)": 26.5, "r²SCAN-D4": 16.5, "LC-ωPBE-D3(BJ)": 17.6, "CCSD(T)": 19.6, "ωB97M-V in C-PCM": 23.8}], "agreement": {"margin": 4.0, "all methods": {"on_each_member's_sign": {"agree": 2, "disagree": 0, "too_close_to_tell": 1}, "on_each_pair's_order": {"agree": 3, "disagree": 0}}, "PBE0-D3(BJ) against ωB97M-V": {"on_each_member's_sign": {"agree": 2, "disagree": 0, "too_close_to_tell": 1}, "on_each_pair's_order": {"agree": 3, "disagree": 0}, "mean_difference": 8.23, "mean_absolute_difference_as_percent_of_the_mean_size": 79.9, "mean_absolute_difference_in_changes_between_members_as_percent_of_their_mean_size": 12.9}, "r²SCAN-D4 against ωB97M-V": {"on_each_member's_sign": {"agree": 2, "disagree": 0, "too_close_to_tell": 1}, "on_each_pair's_order": {"agree": 3, "disagree": 0}, "mean_difference": -0.133, "mean_absolute_difference_as_percent_of_the_mean_size": 3.2, "mean_absolute_difference_in_changes_between_members_as_percent_of_their_mean_size": 3.3}, "LC-ωPBE-D3(BJ) against ωB97M-V": {"on_each_member's_sign": {"agree": 3, "disagree": 0}, "on_each_pair's_order": {"agree": 3, "disagree": 0}, "mean_difference": -0.0333, "mean_absolute_difference_as_percent_of_the_mean_size": 6.8, "mean_absolute_difference_in_changes_between_members_as_percent_of_their_mean_size": 8.6}, "CCSD(T) against ωB97M-V": {"on_each_member's_sign": {"agree": 2, "disagree": 0, "too_close_to_tell": 1}, "on_each_pair's_order": {"agree": 3, "disagree": 0}, "mean_difference": 2.33, "mean_absolute_difference_as_percent_of_the_mean_size": 22.7, "mean_absolute_difference_in_changes_between_members_as_percent_of_their_mean_size": 4.3}, "ωB97M-V in C-PCM against ωB97M-V": {"on_each_member's_sign": {"agree": 2, "disagree": 0, "too_close_to_tell": 1}, "on_each_pair's_order": {"agree": 3, "disagree": 0}, "mean_difference": 4.57, "mean_absolute_difference_as_percent_of_the_mean_size": 44.3, "mean_absolute_difference_in_changes_between_members_as_percent_of_their_mean_size": 23.3}}}]}